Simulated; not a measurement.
{"formula": "Cs2HgI4", "space_group": "P2_1/m", "property": "electric field gradients and quadrupole couplings", "method": {"name": "r²SCAN+rVV10", "program": "dft", "known_error": "These runs use's own PAW data, which differ from the ground state's."}, "notes": ["The gradients are for atoms at rest. Vzz is the tensor's principal value of largest size. A coupling is the size of eQVzz/h, for the isotope's tabulated quadrupole moment Q (Stone, IAEA, INDC(NDS)-0833, 2021). A site's number counts its element's sites in the structure's order.", "Spin–orbit coupling is left out, which can move the gradients at and beside Hg and I. In our tests it moved some heavy elements' by next to nothing, and Bi's in Bi₂Se₃ by over half.", "We haven't compared a gradient at Hg with measurement, so the known error doesn't cover it.", "The remaining notes are on the crystal's structure and ground state.", "A measured crystal that otherwise matches it is reported with a distortion to a lower symmetry, which the calculated one lacks.", "The gap of a halide in r²SCAN+rVV10 is typically 25 to 35% too narrow, by our tests.", "With spin–orbit coupling a gap in r²SCAN+rVV10 is usually too narrow, so it needn't be nearer the real one than the gap without."], "caution": "Some of these results are doubtful; see the notes after them.", "values": {"sites": {"Cs1": {"Vzz_1e21_V_per_m2": -4.37, "asymmetry": 0.56, "isotope": "133Cs", "quadrupole_coupling_size_MHz": 0.363, "highest_NQR_line_MHz": 0.075}, "Cs2": {"Vzz_1e21_V_per_m2": 1.57, "asymmetry": 0.75, "isotope": "133Cs", "quadrupole_coupling_size_MHz": 0.13, "highest_NQR_line_MHz": 0.026}, "Hg": {"Vzz_1e21_V_per_m2": -4.39, "asymmetry": 0.96, "Vzz_axis": "at 12° to its shortest bond (to I)", "isotope": "201Hg", "quadrupole_coupling_size_MHz": 41.1, "highest_NQR_line_MHz": 23.5}, "I1": {"Vzz_1e21_V_per_m2": 48.6, "asymmetry": 0.14, "isotope": "127I", "quadrupole_coupling_size_MHz": 809, "highest_NQR_line_MHz": 242}, "I2": {"Vzz_1e21_V_per_m2": 40.4, "asymmetry": 0.02, "isotope": "127I", "quadrupole_coupling_size_MHz": 673, "highest_NQR_line_MHz": 202}, "I3": {"Vzz_1e21_V_per_m2": 42.3, "asymmetry": 0.05, "isotope": "127I", "quadrupole_coupling_size_MHz": 703, "highest_NQR_line_MHz": 211}}}, "structure": {"cell": {"a": 7.735, "b": 8.29, "c": 11.008, "beta": 110.67}, "sites": [["Cs", "2e", 0.1935, 0.25, 0.0357], ["Cs", "2e", 0.2991, 0.25, 0.5915], ["Hg", "2e", 0.8126, 0.25, 0.222], ["I", "2e", 0.5779, 0.25, 0.3635], ["I", "2e", 0.6376, 0.25, 0.9469], ["I", "4f", 0.0514, 0.5169, 0.2863]], "relaxed_in": "r²SCAN+rVV10", "starting_structure": "a calculated one from the Materials Project"}, "ground_state": {"method": "r²SCAN+rVV10", "program": "dft", "energy_above_hull_meV_per_atom": 0, "magnetic_order": "none"}, "notes_on_the_results": {"notes": ["Where the asymmetry is near 1, Vzz's sign and axis say little."]}, "run_times": {"this_property": ["r²SCAN+rVV10 single point with electric field gradients (14 atoms, 72 k-points): 22 s on 4 vCPUs (Intel Xeon)."]}}